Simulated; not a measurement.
{"formula": "Ca5In2", "space_group": "Ibam", "property": "plasma frequency and Fermi velocity", "method": {"name": "r²SCAN", "program": "The DFT code and BoltzTraP2 26.3.1", "known_error": "In our tests on 28 metals, its plasma frequencies missed the measured ones by 13% in the median and were mostly too high, most of all in the magnets Fe and FeSn, at 1.7 and 2.6 times the measured."}, "notes": ["BoltzTraP2 interpolated the bands from 210 irreducible k-points. The sums over the Fermi surface are at 300 K, without spin–orbit coupling. The plasma frequency is Drude's, unscreened. All electrons are taken to have one mean free path λ, which isn't calculated. Correlations that make electrons heavier are left out."], "caution": "Some of these results are doubtful; see the notes after them.", "structure": {"cell": {"a": 7.971, "b": 16.1, "c": 7.245}, "sites": [["Ca", "4a", 0, 0, 0.25], ["Ca", "8g", 0, 0.2336, 0.25], ["Ca", "8j", 0.1504, 0.4172, 0], ["In", "8j", 0.2461, 0.6232, 0]], "relaxed_in": "r²SCAN", "starting_structure": "a calculated one from the Alexandria database"}, "values": {"plasma_frequency_eV": 1.2, "rms_fermi_velocity_1e5_m_per_s": 2.53, "resistivity_times_mean_free_path_1e-16_ohm_m2": 103, "lowest_plasma_frequency_eV": 0.89, "highest_plasma_frequency_eV": 1.34, "resistivity_times_mean_free_path_along_best_axis_1e-16_ohm_m2": 76.7, "resistivity_times_mean_free_path_along_worst_axis_1e-16_ohm_m2": 213}, "ground_state": {"method": "r²SCAN", "program": "dft", "energy_above_hull_meV_per_atom": 12, "magnetic_order": "none"}, "notes_on_the_results": {"notes": ["The plasma frequency is 1.34 eV along c, 1.32 along a and 0.89 along b, with a root mean square of 1.20. On their own k-mesh, these sums have 0.28 states per eV and atom at the Fermi level.", "The resistivity times λ is 76.7 × 10⁻¹⁶ Ω m² along c, 87.3 along a and 213 along b, with a harmonic mean of 103.", "In this method it has few carriers, whose number rests on a slight overlap of the bands, so these figures are only rough."]}, "run_times": {"this_property": ["r²SCAN single point with band energies, 5 runs (14 atoms, 96 k-points): from 10 s (bands at 34 k-points) to 53 s (bands at 320 k-points) on 16 vCPUs (AMD EPYC), summing to 2.6 min.", "BoltzTraP2, band interpolation and Boltzmann transport, 3 runs (14 atoms, 9 bands): from 2 s (34 irreducible k-points) to 2 s (210 irreducible k-points) on 4 vCPUs (AMD EPYC), summing to 6 s.", "Together these used 42 vCPU-minutes."]}}